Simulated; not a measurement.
{"formula": "CaSi2B2O8", "space_group": "Pnma", "property": "the electronic and static permittivities, Born charges and optical vibrations at Γ", "method": {"name": "the dielectric response, starting from the crystal as relaxed in B3LYP", "program": "our DFT code", "run_in": "B3LYP", "as_run": ["Our DFT code calculated the response to a field and the vibrations at Γ by perturbation theory in B3LYP, for the relaxed crystal. The force constants come from a coarser k-mesh than usual, and are corrected by the change that r²SCAN shows between the two."], "by_quantity": ["birefringence: B3LYP, of the electrons alone, at long wavelengths; in size", "refractive index: B3LYP, of the electrons alone, at long wavelengths"], "in_general": "Perturbation theory gives the electronic permittivity and, except in most magnets, the Born charges. Where it can't take the ground state's functional, another stands in. Harmonic vibrations give the ions' part. Against measurements, r²SCAN's electronic permittivity was typically 5% off (HSE06's 2%), at worst 31% high or 66% low, and the top frequency 3%. Across 120 crystals, r²SCAN's static permittivity was typically 4% off below 20, and 21% above. Our DFT code gives the electrons' response and force constants. A repeat uses VASP. Our own scripts take slopes where runs give only forces or Berry phases, impose symmetry and sum rules, find the modes, and apply Gonze and Lee's formulas."}, "notes": ["Our DFT code calculated the response to a field and the vibrations at Γ by perturbation theory in B3LYP, for the relaxed crystal. The force constants come from a coarser k-mesh than usual, and are corrected by the change that r²SCAN shows between the two."], "structure": {"cell": {"a": 8.14, "b": 7.779, "c": 8.828}, "sites": [["Ca", "4c", 0.1113, 0.25, 0.0757], ["Si", "8d", 0.0556, 0.0551, 0.6924], ["B", "8d", 0.2386, 0.0794, 0.418], ["O", "4c", 0.3114, 0.25, 0.4269], ["O", "4c", 0.4919, 0.25, 0.8329], ["O", "8d", 0.0987, 0.0762, 0.3132], ["O", "8d", 0.1296, 0.0401, 0.8635], ["O", "8d", 0.1919, 0.0035, 0.5662]], "relaxed_in": "B3LYP", "starting_structure": "a measured one from the Crystallography Open Database"}, "values": {"electronic_permittivity": 2.6, "static_permittivity": 7.2, "refractive_index": 1.614, "birefringence": 0.006, "lowest_optical_vibration_at_Γ_in_cm⁻¹": 102, "highest_vibration_at_Γ_without_the_longitudinal_shift_in_cm⁻¹": 1167, "highest_vibration_at_Γ_with_the_longitudinal_shift_in_cm⁻¹": 1214}, "notes_on_the_results": {"notes": ["Electronic permittivity ε∞, with the ions held: 2.59 along a, 2.60 along b and 2.61 along c, with a mean of 2.60. Well below the gap and above the vibrations, the mean gives a refractive index of 1.614, and the birefringence is 0.006.", "Born charges in e, as means over directions, with their range over an element's sites: Ca +2.48, Si +3.27, B +2.56, O −1.78 to −1.73.", "Static permittivity, with the ions free and the cell held: 7.08 along a, 7.66 along b and 6.97 along c, with a mean of 7.24. Of the 4.64 that the ions add to the mean, 0.81 comes from the vibration at 176 cm⁻¹ (kinetic energy 77% Ca and 15% O), 0.56 from that at 191 cm⁻¹ (72% Ca and 22% O) and 0.42 from that at 198 cm⁻¹ (76% Ca and 19% O). The lowest vibration that adds 0.1 or more is at 102 cm⁻¹ (72% O and 16% Si), and adds 0.21. The polar vibrations' mean frequency, weighted by what each adds and taken over inverse squares, is 214 cm⁻¹.", "Optical vibrations at Γ, without the longitudinal shift, run from 102 to 1167 cm⁻¹, and number 153. The lowest one's kinetic energy is 72% O and 16% Si, and the highest one's 51% O and 41% B. With the field that a long polar wave brings, the highest frequency in any direction is 1214 cm⁻¹, and that vibration's kinetic energy is 58% O, 21% Si and 20% B."]}, "run_times": {"this_calculation": ["Our DFT code, B3LYP DFPT Γ-point phonons with their ground state (52 atoms, 8 k-points): 33 min on 32 vCPUs (AMD EPYC).", "Our DFT code, r²SCAN DFPT Γ-point phonons with their ground state, 2 runs (52 atoms): 79 s (8 k-points) and 2.0 min (3×3×3 k-mesh) on 16 vCPUs (AMD EPYC).", "Our DFT code, B3LYP single point (52 atoms, 4 k-points): 13 s on 16 vCPUs (AMD EPYC).", "Our DFT code, B3LYP DFPT permittivity and Born charges with their ground state (52 atoms, 4 k-points): 8.0 min on 16 vCPUs (AMD EPYC).", "Together these used 21 vCPU-hours."]}}